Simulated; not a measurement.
{"formula": "Ba2SrCo2O6", "space_group": "R-3m", "property": "magnetic ordering temperature, exchange couplings and magnons", "method": {"name": "r²SCAN+U (U = 2.3 eV on Co) fit to collinear orders' energies, with a classical Monte Carlo", "program": "The DFT code and UppASD 6.0.2", "known_error": "On oxides and fluorides with a U it was mostly too low, and came within a quarter of the measured ordering temperature for 7 of 9 in our first test but only 1 of 11 in a second, where it gave 0.1 to 2 times the measured one, and it was far too high for a ferromagnetic iodide."}, "notes": ["These values belong to the calculated collinear order, which may well not be the real one, and another order would have others.", "The couplings are from the energies of collinear orders, with the relaxed crystal held. 12 runs were made, in cells of up to 22 atoms. The k-meshes have 24 to 64 points.", "The Curie–Weiss temperature is much rougher than an ordering temperature, and can have the wrong sign where couplings compete.", "A coupling's neighbours are the number of such pairs that an atom of its first site has, on average.", "With the same couplings, quantum spins S would have mean-field and Curie–Weiss temperatures (S + 1)/S times as large as these classical ones.", "With a U the couplings and magnons may still be too strong. Classical spins order too low, which can hide that in the temperature.", "The remaining notes are on the crystal's structure and ground state.", "In our tests on oxides, the gap in r²SCAN with a U missed measured ones by 0.5 eV on average, and was about as often too wide as too narrow.", "r²SCAN+U can choose the wrong magnetic order, or give one to a crystal that really has none."], "caution": "Some of these results are doubtful; see the notes after them.", "structure": {"cell": {"a": 6.043, "c": 18.739}, "sites": [["Ba", "6c", 0, 0, 0.205], ["Sr", "3a", 0, 0, 0], ["Co", "6c", 0, 0, 0.4224], ["O", "18h", 0.1652, 0.8348, 0.0937]], "relaxed_in": "r²SCAN+U (U = 2.3 eV on Co)", "starting_structure": "a calculated one from the Alexandria database"}, "values": {"neel_temperature_K": null, "mean_field_temperature_K": null, "curie_weiss_temperature_K": -99, "model_keeps_the_order": null, "magnon_bandwidth_meV": null, "mean_spins_with_what_they_induce_μB": {"Co": 4.0}, "chief_couplings": [{"pair": "Co–Co", "distance_Å": 2.91, "neighbours": 1, "spins": "opposed", "J_meV": -7.18}, {"pair": "Co–Co", "distance_Å": 4.83, "neighbours": 3, "spins": "33% opposed", "J_meV": -1.18}, {"pair": "Co–Co", "distance_Å": 6.04, "neighbours": 6, "spins": "67% opposed", "J_meV": -2.47}]}, "ground_state": {"method": "r²SCAN+U", "program": "dft", "energy_above_hull_meV_per_atom": 80, "magnetic_order": "antiferromagnetic"}, "notes_on_the_results": {"notes": ["They are fitted to E = −Σ J e·e over pairs of unit vectors, so a positive J favours parallel spins. There are 5 couplings, out to 7.2 Å, which take in those of longer bonds. Of the couplings, 2 are too small to tell from none, and taken as none. The fit misses the energies by 1.1 meV per spin, where those energies span 20 meV per spin. So large a misfit could hide weak couplings that matter, so the results are rough.", "All of one atom's couplings add up to: Co +10.9 meV. In such a sum each counts as positive where it favours this order. In the model, parallel spins lie 18 meV per spin above this order, with the structure held.", "Cooled in UppASD, the model ends in a spiral or canted state, 1.9 meV per spin below this order. That gain is 25.7% of the cooled state's energy. In that state the Co–Co pairs at 6.04 Å that are parallel in this order have a mean cosine of −0.38, and the Co–Co pairs at 6.04 Å that are opposed in this order have a mean cosine of −0.54. The gain is under twice what the fit misses its own energies by, so it doesn't show which state is really lower.", "In a classical Monte Carlo (UppASD) the cooled state orders at 17 K, against 57 K in mean field. Since that state isn't the collinear order that was calculated, neither of its temperatures is given as a value. Many other orders have almost the same energy, and the order in which the simulated sample began may only be frozen in, so the Monte Carlo's figure is an upper bound."]}, "run_times": {"this_property": ["r²SCAN+U single point, 9 runs (spin-polarised): from 11 s (11 atoms, 4×4×4 k-mesh) to 29 s (22 atoms, 24 k-points) on 4 vCPUs (AMD EPYC), summing to 3.1 min.", "r²SCAN+U single point, 3 runs (22 atoms, 30 k-points, spin-polarised): 9 to 12 s each on 16 vCPUs (AMD EPYC), summing to 32 s.", "UppASD, classical Heisenberg Monte Carlo temperature scan with the model's ground state (4 spins and 20 couplings per cell, supercells of some thousands of spins): 2.0 min on 16 vCPUs (AMD EPYC).", "Together these used 53 vCPU-minutes."]}}